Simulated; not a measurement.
{"formula": "Ag4ICl8", "space_group": "C2/m", "property": "electric field gradients and quadrupole couplings", "method": {"name": "r²SCAN+rVV10", "program": "dft", "known_error": "In our tests on 74 crystals, none a known magnet or with a U, 83 quadrupole couplings lay typically 10% from the measured ones, but small ones can be far off, and in four salts with nearly degenerate d orbitals Fe's Mössbauer splittings were mostly 1.6 to 3 times too large."}, "notes": ["The gradients are for atoms at rest. Vzz is the tensor's principal value of largest size. A coupling is the size of eQVzz/h, for the isotope's tabulated quadrupole moment Q (Stone, IAEA, INDC(NDS)-0833, 2021). A site's number counts its element's sites in the structure's order.", "Spin–orbit coupling is left out, which can move the gradients at and beside I. In our tests it moved some heavy elements' by next to nothing, and Bi's in Bi₂Se₃ by over half.", "The gradients are those of the magnetic state, whose order, uneven filling of the orbitals or slight distortion can give a site a gradient or an asymmetry that the structure's symmetry forbids. Where it makes a site's atoms differ, the largest is given. An NQR line leaves out the hyperfine field of that order, which would split it.", "The remaining notes are on the crystal's structure and ground state.", "Without a U, r²SCAN+rVV10 can turn an insulating oxide or halide with moments into a metal.", "r²SCAN+rVV10 can give a metal moments that are too large, or that the real one lacks, and can choose the wrong order."], "caution": "Some of these results are doubtful; see the notes after them.", "structure": {"cell": {"a": 13.728, "b": 7.288, "c": 7.94, "beta": 118.27}, "sites": [["Ag", "2a", 0, 0, 0], ["Ag", "2b", 0, 0.5, 0], ["Ag", "4e", 0.25, 0.25, 0], ["I", "2c", 0, 0, 0.5], ["Cl", "4i", 0.2142, 0, 0.184], ["Cl", "4i", 0.2997, 0, 0.8197], ["Cl", "8j", 0.0073, 0.2503, 0.7314]], "relaxed_in": "r²SCAN+rVV10", "starting_structure": "a calculated one from the Alexandria database"}, "values": {"sites": {"Ag1": {"Vzz_1e21_V_per_m2": -8.48, "asymmetry": 0.52}, "Ag2": {"Vzz_1e21_V_per_m2": -13.2, "asymmetry": 0.1}, "Ag3": {"Vzz_1e21_V_per_m2": -1.91, "asymmetry": 0.76}, "I": {"Vzz_1e21_V_per_m2": -170, "asymmetry": 0.01, "isotope": "127I", "quadrupole_coupling_size_MHz": 2831, "highest_NQR_line_MHz": 849}, "Cl1": {"Vzz_1e21_V_per_m2": -5.62, "asymmetry": 0.18, "Vzz_axis": "at 76° to its shortest bond (to Ag)", "isotope": "35Cl", "quadrupole_coupling_size_MHz": 11.1, "highest_NQR_line_MHz": 5.58}, "Cl2": {"Vzz_1e21_V_per_m2": 5.19, "asymmetry": 0.68, "Vzz_axis": "at 19° to its shortest bond (to Ag)", "isotope": "35Cl", "quadrupole_coupling_size_MHz": 10.2, "highest_NQR_line_MHz": 5.5}, "Cl3": {"Vzz_1e21_V_per_m2": 23.4, "asymmetry": 0.17, "Vzz_axis": "along its bonds to Ag and I", "isotope": "35Cl", "quadrupole_coupling_size_MHz": 46.1, "highest_NQR_line_MHz": 23.2}}}, "ground_state": {"method": "r²SCAN+rVV10", "program": "dft", "energy_above_hull_meV_per_atom": 51, "magnetic_order": "antiferromagnetic", "kind_of_order_is_decided_in_this_method": false}, "notes_on_the_results": {"notes": ["By Löwdin's projections, Cl1's p orbital along the axis of Vzz holds 1.90 electrons, and the two across it 1.80 each on average; Cl2's p orbital along the axis of Vzz holds 1.79 electrons, and the two across it 1.86 each on average; Cl3's p orbital along the axis of Vzz holds 1.54 electrons, and the two across it 1.94 each on average. These counts move charge from anions to cations, so they compare only between sites with like neighbours, and to about 0.03 electron. In our tests such counts followed large changes of a gradient, but not always those of about 10%.", "At Ag1, Ag2, Ag3 and I, a coarser mesh of k-points may change the gradient by up to a quarter, or by 0.04 × 10²¹ V/m² where it is small.", "The remaining notes are on the crystal's structure and ground state.", "The magnetic order is undecided, since the lowest states are too close to rank with confidence.", "The ground state's Fermi level lies about 0.2 eV below a gap of about 0.8 eV, with 2 holes between them for every 26 atoms."]}, "run_times": {"this_property": ["r²SCAN+rVV10 single point with electric field gradients, 2 runs (26 atoms, spin-polarised): 61 s (90 k-points) and 2.3 min (150 k-points) on 16 vCPUs (Intel Xeon).", "r²SCAN+rVV10 single point (26 atoms, 144 k-points, spin-polarised): 2.1 min on 16 vCPUs (Intel Xeon).", "Together these used 87 vCPU-minutes."]}}